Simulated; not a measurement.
{"fragment": "H2", "formula": "H2", "covered_by": "H*, 12 in the cell, or 11.7 a nm²", "face": "IrAl(110)", "about": "Part of a network of reactions for the thermal atomic layer deposition of IrAl on itself. The slab was cut from the crystal at rev-vdW-DF2's lattice (a = 3.006 Å), and is 6.5 Å thick, with its lowest 50% of atoms held and Al and Ir outermost. In rev-vdW-DF2 it had the lowest surface energy, by only 1 to 3%, of 8 endings of 5 low-index faces that aren't polar, each in its smallest cell, at chemical potentials midway between those of the film's equilibria with its two neighbouring solids. In rev-vdW-DF2's tests of this slab with Cl, CO and an adatom, a finer k-mesh than the energies' moved an energy of adsorption by up to 0.04 eV (2.2%), a wider cell (where the site was the same) by 0.02 eV (1.0%), and more held layers by 0.08 eV (4.1%), where the percentages are of those energies' mean size.", "method": "Plane-wave PAW DFT in our DFT code. rev-vdW-DF2 made the structures and vibrations, from starts that learned potentials proposed, and r²SCAN+rVV10, optB88-vdW and RPBE are single points on those structures. optB88-vdW is close kin to rev-vdW-DF2, so their agreement shows little. RPBE has no dispersion, so it binds large fragments too weakly, to the slab and to each other. A star marks what is adsorbed. Energies are electronic, with no zero-point energy unless they say so. PET-MAD ran with D3 dispersion. The slab is Al32Ir32, with its lowest 32 atoms held, in a cell of 1.02 nm² by 22.5 Å, with a dipole correction. Its k-mesh is 2×2 shifted for structures and 3×3 for energies, which are extrapolated from a Gaussian smearing of 0.2 eV. Each energy had a search for lower electronic states. rev-vdW-DF2's also tested for a magnet, and the other methods have spin only where it found one. In a bond or a structure the slab's atoms are marked (s) and the layer's (l), and z is from the slab's highest atom under the layer alone. Atoms count as bonded within 1.22 times the sum of their covalent radii plus 0.1 Å, and hollows of different stacking aren't told apart. Wavenumbers are with the slab held still, so by the reduced mass the stretch of a bond to one of its atoms is too low, by up to about half where that atom is much the lighter. The layer is held still too, so the stretch of a heavy atom's bond to one of its light atoms can be several times too low. The layer's copies are spectators, and whatever the equation names is added to them. Every structure has that same count, which stay whole on the slab but are arranged anew, and its energy is taken against the layer alone, as its own search arranged it, which needn't be the lowest way. What is added can squeeze the spectators into the rest of a small cell, which can cost more than on a wide face at this coverage. Only a metal atom that is added, bare or in a complex, may bond to spectators, and not if one of its ligands is their like. Any other bond to one counts as another species, and so as another step. Whether such a layer would form, or last at a process's temperature, isn't tested here.", "the_layer_alone_in_rev-vdW-DF2": {"copies_by_their_bonds": {"H to 1 Ir": 12}}, "known_errors": ["Against 9 binding energies of H, O and small molecules on Ru, Rh and Ir, derived from measurements, the mean absolute error was 0.33 eV (29% of the mean size) in rev-vdW-DF2, 0.49 (43%) in r²SCAN+rVV10, 0.33 (29%) in optB88-vdW and 0.29 (25%) in RPBE. In rev-vdW-DF2, all of them were too strong. RPBE's error is mostly that of NH₃ and two alkanes, which it binds too weakly or not at all. In rev-vdW-DF2, 7 differences between them of over 0.2 eV (0.61 on average) were 25% off, and 100% had the right sign. So rev-vdW-DF2 missed our pass mark (0.2 eV and 25%, with differences under 50% off and 85% right in sign). Trends between faces are barely tested. No measured case had a halogen, a precursor or a large ligand, or was on Mo or a compound.", "That check is of clean faces. Among spectators only two values were checked, water's binding among O on Ru and CO's barrier to burning among O on Rh (with 0.44 of a layer, against the measured 0.5), and the mean absolute error was 0.18 eV (20% of the mean size) in rev-vdW-DF2, 0.33 (37%) in r²SCAN+rVV10, 0.18 (21%) in optB88-vdW and 0.27 (30%) in RPBE. These are too few for a pass.", "A lower arrangement may exist. A fragment that is no step's reactant has seldom had such a start.", "Of 161 random states and tops on covered faces, a search twice as long from another seed found one lower by over 0.1 eV for 29 (18%), by 1.12 eV at most, and only a higher one for 25. It found one for 1 of the 2 that had none.", "In 14 random cases with no spin in the narrower cells, VASP's r²SCAN+rVV10 gave the saddles' heights over their two ends within 0.008 eV of this program's on average (1.0% of their mean size), and 0.04 eV at worst."], "search": "The learned potential PET-MAD relaxed 56 starts, and then 32 changes to the lowest. The starts brought the free molecule down onto the layer or into a hole in it, or took its poses from the clean face, so a lower form may lie behind a barrier. Some were set aside, as it left the surface (12 starts). Another learned potential relaxed the lowest again. DFT relaxed 5 of the proposed structures.", "reaction": "H2(g) → H2*", "its_energy_eV": {"covered": {"rev-vdW-DF2": -0.06, "r²SCAN+rVV10": -0.06, "optB88-vdW": -0.08, "RPBE": 0.01, "range": "0.09 eV, of values near zero (0.02 eV without RPBE)", "signs": "too near zero to tell"}, "clean": {"rev-vdW-DF2": -0.04, "r²SCAN+rVV10": -0.04, "optB88-vdW": -0.06, "RPBE": 0.01}}, "rise_from_the_clean_face_eV": {"rev-vdW-DF2": -0.02, "r²SCAN+rVV10": -0.01, "optB88-vdW": -0.02, "RPBE": 0.01, "range": "0.03 eV, of values near zero (0.01 eV without RPBE)", "signs": "too near zero to tell"}, "in_rev-vdW-DF2": {"bonded": "it lies clear of the slab", "bonded_on_the_clean_face": "no bond to the slab", "bonds_to_the_slab_Å": "none, and the nearest contact is 3.48 Å", "own_bonds_Å": {"H1–H2": 0.75}, "bader_charge_e": -0.01, "bader_charges_e": {"H1": -0.0, "H2": -0.0}, "work_function_eV": {"the_layer_alone": 4.78, "with_it": 4.76}, "wavenumbers_cm-1": "46 80 123 168 196 4279", "to_the_nearest_spectators_Å": ["H2–H(l) 2.85", "H1–H(l) 2.93", "H2–H(l) 3.01"], "structure_Å": "H1 0.00 0.00 3.62; H2 -0.69 0.25 3.45; H(l) -0.27 2.00 1.25; H(l) 1.57 0.70 1.24; H(l) -3.00 0.25 1.51"}, "doubts": ["Some of these results are doubtful; see the notes after them."], "notes_on_the_results": {"doubts": ["On PET-MAD 17 of 40 starts of H2* on the clean face broke up, so it may split as it lands. Its state is only the lowest that stayed whole."]}, "run_times": ["a search for a fragment's layers with the learned potential PET-MAD (88 atoms): 1,201 s on 16 vCPUs (AMD EPYC).", "anneals by molecular dynamics, and relaxations with a learned potential, and not DFT (76 atoms): 182 s on one shared H100.", "relaxations with a learned potential, and not DFT, 2 runs (76 to 78 atoms): 1 to 2 s each on one shared H100.", "rev-vdW-DF2 relaxation of a slab in our DFT code, 9 runs (76 to 78 atoms): 50 to 164 s each on 16 vCPUs (AMD EPYC).", "rev-vdW-DF2 single point on a slab in our DFT code, with a search for lower electronic states, 3 runs (76 to 78 atoms): 17 to 226 s each on 16 vCPUs (AMD EPYC).", "a search for a fragment's poses with the learned potential PET-MAD (66 atoms): 129 s on 16 vCPUs (AMD EPYC).", "a search for a fragment's poses among spectators with the learned potential PET-MAD (78 atoms): 151 s on 16 vCPUs (AMD EPYC).", "r²SCAN+rVV10 single point on a slab in our DFT code, with a search for lower electronic states, 2 runs (76 to 78 atoms): 108 to 222 s each on 16 vCPUs (AMD EPYC, Intel Xeon).", "optB88-vdW single point on a slab in our DFT code, with a search for lower electronic states, 2 runs (76 to 78 atoms): 27 to 45 s each on 16 vCPUs (AMD EPYC).", "RPBE single point on a slab in our DFT code, with a search for lower electronic states, 2 runs (76 to 78 atoms): 26 to 29 s each on 16 vCPUs (AMD EPYC).", "rev-vdW-DF2 force constants of an adsorbate by finite differences in our DFT code (78 atoms): 115 s on 16 vCPUs (AMD EPYC)."]}